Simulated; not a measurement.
{"step": "CH3CH(CH3)OH* → CH3CH(CH3)O* + H*", "covered_by": "PhEt*, 2 in the cell, or 1.3 a nm²", "abbreviations": {"PhEt": "ethylbenzene, C8H10"}, "face": "Ru(0001)", "about": "Part of a network of reactions for the thermal atomic layer deposition of Ru on itself. The slab was cut from the crystal at rev-vdW-DF2's lattice (a = 2.711, c = 4.276 Å), and is 6.4 Å thick, with its lowest 50% of atoms held. In rev-vdW-DF2's tests of this slab with Cl, CO and an adatom, a finer k-mesh than the energies' moved an energy of adsorption by up to 0.01 eV (0.5%), a wider cell (where the site was the same) by 0.01 eV (0.6%), and more held layers by 0.07 eV (3.3%), where the percentages are of those energies' mean size.", "method": "Plane-wave PAW DFT in our DFT code. rev-vdW-DF2 made the structures and vibrations, from starts that learned potentials proposed, and r²SCAN+rVV10, optB88-vdW and RPBE are single points on those structures. optB88-vdW is close kin to rev-vdW-DF2, so their agreement shows little. RPBE has no dispersion, so it binds large fragments too weakly, to the slab and to each other. A star marks what is adsorbed. Energies are electronic, with no zero-point energy unless they say so. PET-MAD ran with D3 dispersion. The slab is Ru100, with its lowest 50 atoms held, in a cell of 1.59 nm² by 25 Å, with a dipole correction. Its k-mesh is 2×2 shifted for structures and 3×3 shifted for energies, which are extrapolated from a Gaussian smearing of 0.2 eV. Each energy had a search for lower electronic states. rev-vdW-DF2's also tested for a magnet, and the other methods have spin only where it found one. In a bond or a structure the slab's atoms are marked (s) and the layer's (l), and z is from the slab's highest atom under the layer alone. Atoms count as bonded within 1.22 times the sum of their covalent radii plus 0.1 Å, and hollows of different stacking aren't told apart. Wavenumbers are with the slab held still, so by the reduced mass the stretch of a bond to one of its atoms is too low, by up to about half where that atom is much the lighter. The layer is held still too, so the stretch of a heavy atom's bond to one of its light atoms can be several times too low. The layer's copies are spectators, and whatever the equation names is added to them. Every structure has that same count, which stay whole on the slab but are arranged anew, and its energy is taken against the layer alone, as its own search arranged it, which needn't be the lowest way. What is added can squeeze the spectators into the rest of a small cell, which can cost more than on a wide face at this coverage. Only a metal atom that is added, bare or in a complex, may bond to spectators, and not if one of its ligands is their like. Any other bond to one counts as another species, and so as another step. Whether such a layer would form, or last at a process's temperature, isn't tested here. Each reactant and product is at its lowest found, in a cell of its own with the whole layer.", "the_layer_alone_in_rev-vdW-DF2": {"copies_by_their_bonds": {"C to 1 Ru (×5)": 2}}, "search": "The learned potential PET-MAD began 18 scans and 40 guesses with the bonds half made, tried tops in 64 further arrangements of the spectators, and refined the lowest. DFT tried 3 of its lowest paths, and a lower one may exist. Moves between sites, of the spectators too, are taken to be faster than the step.", "known_errors": ["Against 15 barriers of small molecules on Ru, Rh, Ir and NiAl, derived from measurements (three are those of functionals that match molecular beams, one of them RPBE), the mean absolute error was 0.41 eV (46% of the mean size) in rev-vdW-DF2, 0.50 (55%) in r²SCAN+rVV10, 0.35 (39%) in optB88-vdW and 0.16 (18%) in RPBE. On average rev-vdW-DF2 put the 7 from the gas 0.56 eV (77%) too low, the 5 splittings on the surface 0.29 eV (31%) too low and the 3 recombinations 0.28 eV (22%) too high. In rev-vdW-DF2, 29 differences between them of over 0.2 eV (0.87 on average) were 58% off, and 86% had the right sign. So rev-vdW-DF2 missed our pass mark (0.2 eV and 25%, with differences under 50% off and 85% right in sign). RPBE met it. Trends between faces are barely tested. No measured case had a halogen, a precursor or a large ligand, or was on Mo or a silicide.", "That check is of clean faces. Among spectators only two values were checked, water's binding among O on Ru and CO's barrier to burning among O on Rh (with 0.44 of a layer, against the measured 0.5), and the mean absolute error was 0.18 eV (20% of the mean size) in rev-vdW-DF2, 0.33 (37%) in r²SCAN+rVV10, 0.18 (21%) in optB88-vdW and 0.27 (30%) in RPBE. These are too few for a pass.", "A lower arrangement may exist. A fragment that is no step's reactant has seldom had such a start.", "Of 161 random states and tops on covered faces, a search twice as long from another seed found one lower by over 0.1 eV for 29 (18%), by 1.12 eV at most, and only a higher one for 25. It found one for 1 of the 2 that had none.", "In 14 random cases with no spin in the narrower cells, VASP's r²SCAN+rVV10 gave the saddles' heights over their two ends within 0.008 eV of this program's on average (1.0% of their mean size), and 0.04 eV at worst."], "outcome": "The top is a saddle that was converged on DFT's forces, with a negative curvature along its mode. DFT relaxations from its two sides gave the structures before and after it. Those could stop at 0.05 eV/Å, so either may be a shelf and no true minimum.", "top_above_the_reactants_eV": {"covered": {"rev-vdW-DF2": 0.57, "r²SCAN+rVV10": 0.59, "optB88-vdW": 0.63, "RPBE": 0.72, "range": "0.15 eV, 24% of their mean size (0.06 eV without RPBE)"}, "clean": {"rev-vdW-DF2": 0.7, "r²SCAN+rVV10": 0.75, "optB88-vdW": 0.75, "RPBE": 0.87}}, "top_above_the_free_molecule_eV": {"covered": {"rev-vdW-DF2": -0.21, "r²SCAN+rVV10": -0.35, "optB88-vdW": -0.26, "RPBE": 0.9, "range": "1.25 eV, 291% of their mean size (0.14 eV without RPBE)", "signs": "differ, but only by RPBE's"}, "clean": {"rev-vdW-DF2": -0.22, "r²SCAN+rVV10": -0.36, "optB88-vdW": -0.22, "RPBE": 0.84}}, "rise_of_the_top_from_the_clean_face_eV": {"rev-vdW-DF2": 0.0, "r²SCAN+rVV10": 0.01, "optB88-vdW": -0.04, "RPBE": 0.05, "range": "0.09 eV, of values near zero (0.05 eV without RPBE)", "signs": "differ, but only by RPBE's"}, "rates": {"about": "By transition-state theory, at kT/h over the highest in free energy of the top and the two sides, with no tunnelling, diffusion or count of equivalent paths. Where two fragments meet, a constant is per site, and is to be multiplied by both coverages. The adsorbate's atoms vibrate harmonically on a rigid slab, with imaginary modes and those under 50 cm⁻¹ raised to that, which understates the entropy of what is loosely bound. They leave out the layer's own vibrations and the entropy of its arrangements. The products apart have no energy here, so no rise to them is counted.", "°C": [200, 300, 400], "forward": {"rev-vdW-DF2_zero_point_change_to_the_top_eV": -0.24, "rev-vdW-DF2_prefactor_over_the_top_at_300_°C_per_s": "3.3e+12", "log10_rate_constant_per_s": {"rev-vdW-DF2": [8.9, 9.6, 10.1], "r²SCAN+rVV10": [8.7, 9.4, 10.0], "optB88-vdW": [8.2, 9.0, 9.6], "RPBE": [7.4, 8.3, 9.0], "range": [1.5, 1.3, 1.1], "range_without_RPBE": [0.7, 0.6, 0.5]}}, "from_the_gas": {"about": "Of an ideal gas that is trapped at every collision, and then either leaves or takes this step, on 15 sites a nm². It assumes a free way to where the path begins, which may be a ready hole in the layer, so the real chance may be orders of magnitude lower.", "collisions_per_site_and_s_at_10_Pa": [10000.0, 9500.0, 8700.0], "log10_chance_per_collision_if_the_way_in_is_free": {"rev-vdW-DF2": [-0.2, -0.5, -0.8], "r²SCAN+rVV10": [0.0, -0.1, -0.2], "optB88-vdW": [-0.1, -0.3, -0.6], "RPBE": [-11.6, -10.1, -9.1], "range": [11.6, 10.0, 8.9], "range_without_RPBE": [0.2, 0.4, 0.6]}}}, "in_rev-vdW-DF2": {"apart": {"CH3CH(CH3)OH*": "O to 1 Ru", "H*": "H to 3 Ru"}, "along_the_path": {"before": {"eV_against_the_top_on_the_structures_mesh": -0.61, "parting_O11–H12_Å": 0.99, "bonded": "O to 1 Ru"}, "top": {"eV_against_the_top_on_the_structures_mesh": 0.0, "parting_O11–H12_Å": 1.42, "bonded": "O to 1 Ru; H to 1 Ru"}, "after": {"eV_against_the_top_on_the_structures_mesh": -1.11, "parting_O11–H12_Å": 3.06, "bonded": "O to 2 Ru; H to 3 Ru"}}, "at_the_top": {"bonds_to_the_slab_Å": {"O11–Ru(s)": [2.14], "H12–Ru(s)": [1.96]}, "own_bonds_Å": {"C1–C5": 1.52, "C5–C7": 1.52, "C5–O11": 1.42}, "bader_charge_e": -0.4, "bader_charges_e": {"C1": 0.02, "C5": 0.5, "C7": 0.02, "O11": -0.97}, "work_function_eV": {"the_layer_alone": 3.92, "with_it": 3.82}, "wavenumbers_cm-1": "1165i 45 52 90 130 167 215 219 278 379 426 522 609 811 851 886 909 916 1079 1113 1142 1254 1277 1333 1349 1409 1417 1428 1441 2511 2891 2924 2966 2996 2997 3003", "to_the_nearest_spectators_Å": ["H8–H(l) 2.52", "H4–H(l) 3.32"], "structure_Å": "C1 0.00 0.00 3.82; H2 0.86 -0.06 4.50; H3 -0.91 0.19 4.41; H4 -0.10 -0.97 3.31; C5 0.21 1.11 2.80; H6 -0.68 1.10 2.10; C7 0.30 2.50 3.41; H8 1.14 2.56 4.12; H9 0.45 3.25 2.62; H10 -0.64 2.74 3.94; O11 1.40 0.84 2.06; H12 1.28 -0.32 1.25; Ru(s) 1.44 1.28 -0.04; Ru(s) 0.08 -1.14 -0.06; H(l) 3.55 2.40 4.81; H(l) -3.24 -1.45 2.36"}}, "notes": ["Some of the clean face's values are from a cell of another width.", "In RPBE the reactant lies above the free molecule at this structure, so barriers and rates from that state mean little there."], "doubts": ["The barrier to getting through the layer from the gas has no estimate here, and may be what limits this step."], "run_times": ["a search for a fragment's layers with the learned potential PET-MAD (208 atoms): 3,954 s on 16 vCPUs (AMD EPYC).", "anneals by molecular dynamics, and relaxations with a learned potential, and not DFT (136 atoms): 114 s on one shared H100.", "relaxations with a learned potential, and not DFT (136 atoms): 2 s on one shared H100.", "rev-vdW-DF2 relaxation of a slab in our DFT code, 4 runs (136 atoms): 252 to 344 s each on 16 vCPUs (AMD EPYC).", "rev-vdW-DF2 single point on a slab in our DFT code, with a search for lower electronic states, 3 runs (136 to 148 atoms): 80 to 2,221 s each on 16 vCPUs (AMD EPYC, Intel Xeon).", "a search for a fragment's poses with the learned potential PET-MAD (112 atoms): 652 s on 16 vCPUs (Intel Xeon).", "a search for a step's saddles with the learned potential PET-MAD, 2 runs (112 to 148 atoms): 741 to 1,307 s each on 16 vCPUs (AMD EPYC).", "a search for a fragment's poses among spectators with the learned potential PET-MAD (148 atoms): 845 s on 16 vCPUs (AMD EPYC).", "rev-vdW-DF2 search for a saddle and its ends in our DFT code, with the learned potential PET-MAD choosing the steps (148 atoms): 3,959 s on 16 vCPUs (Intel Xeon).", "r²SCAN+rVV10 single point on a slab in our DFT code, with a search for lower electronic states, 2 runs (136 to 148 atoms): 437 to 574 s each on 16 vCPUs (AMD EPYC).", "optB88-vdW single point on a slab in our DFT code, with a search for lower electronic states, 2 runs (136 to 148 atoms): 118 to 120 s each on 16 vCPUs (AMD EPYC).", "RPBE single point on a slab in our DFT code, with a search for lower electronic states, 2 runs (136 to 148 atoms): 109 to 181 s each on 16 vCPUs (AMD EPYC, Intel Xeon).", "rev-vdW-DF2 force constants of an adsorbate by finite differences in our DFT code, 2 runs (148 atoms): 2,417 to 3,462 s each on 16 vCPUs (AMD EPYC, Intel Xeon)."]}